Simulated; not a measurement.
{"material": "P4₂/mnm Ti₂N(110) on I4₁md NbP(101)", "family": "joints between two conductors", "design": {"substrate": "NbP", "film": "Ti2N", "fit": 1}, "method": "One abrupt interface between two stoichiometric slabs in vacuum, at 0 K, with the film strained to the substrate. Indices are on the axes of each space group's standard setting. Each crystal was relaxed beforehand in r²SCAN+rVV10 in VASP. The learned potential PET-MAD ranked its faces and endings, and with D3 chose the arrangement, and but for magnetic metals and some other magnets set the film's thinning and inner displacements and each slab's far face, which DFT holds as they are. r²SCAN+rVV10 in our DFT code (PAW, 480 eV, dipole correction) relaxed up to 6 Å on each side of the interface, and the same atoms of each slab alone, for up to three pairs of endings. The values are those of the pair with the highest work of separation less the cost of its two cuts, which is the potential's less what the bare slabs gain in DFT.", "check_against_measurements": {"summary": "The works were compared with published values for 30 pairs. The 6 pairs of solid elements, whose values rest on estimated surface energies, were 0.27 J/m² off (root mean square), but the 24 of a metal on a carbide, nitride or boride, mostly measured as liquid drops and then raised by 28% (the median by which the solid metals' calculated surface energies exceed their liquids' measured surface tensions), were 1.3 J/m² too high on average, and their differences hardly beat predicting none (1.15 against 1.26 J/m²). The work functions of 41 faces, nearly all of elements, were 0.31 eV off, and 0.11 eV too low on average. Works between other compounds, and the distance, are unchecked. About a fifth of the library was added after this comparison: most of its magnets, ordered alloys and semimetals, every crystal of over 24 atoms, and those with Pr, Nd or a noble gas.", "properties": {"work of separation": {"bar": "missed, with an error in a change of 1.18 J/m², against a bar of 0.45 and 1.44 for predicting no change", "least_change_taken_as_resolved": "1.45 J/m²"}, "contact potential": {"bar": "missed, with an error in a change of 0.41 eV, against a bar of 0.30 and 0.82 for predicting no change", "least_change_taken_as_resolved": "0.45 eV"}}}, "warnings": ["Nothing tests how far the two crystals would react in time, or whether this interface could be grown. Other faces, endings or oxygen contents can give very different values."], "caution": "Some of these results are doubtful; see the notes after them.", "substrate": {"formula": "NbP", "space_group": "I4_1md", "lattice_lengths_A": [3.334, 3.334, 11.399], "face": "(101)", "cells_in_the_ending": 1, "outer_planes_before_relaxing": "P, P at 0.8 Å, Nb at 1.3 Å, Nb at 2.1 Å", "on_the_relaxed_bare_face": "each element's outermost atom lies at a depth of 0.0 Å for P and 1.2 Å for Nb", "bare_work_function_eV": 5.26}, "film": {"formula": "Ti2N", "space_group": "P4_2/mnm", "lattice_lengths_A": [4.933, 4.933, 3.024], "face": "(110)", "cells_in_the_ending": 1, "outer_planes_before_relaxing": "Ti, Ti at 0.7 Å, Ti₂N₂ at 2.1 Å", "on_the_relaxed_bare_face": "each element's outermost atom lies at a depth of 0.0 Å for Ti and 1.8 Å for N", "note": "The lattice lengths are the unstrained crystal's, and the bare levels the strained film's.", "bare_work_function_eV": 3.58}, "fit": "4 cells of Ti₂N(110) on 4 of NbP(101), with [1-10] along [010], in 79.2 Å² and 160 atoms; the film is strained by −1.8% and −4.4% in the plane and +1.8% along its normal", "values": {"work_of_separation_J_per_m2": 4.72, "shortest_distance_across_A": 2.37, "contact_potential_eV": -1.68}, "standard_errors": {}, "definitions": {"work_of_separation_J_per_m2": "The energy to part the interface into two relaxed slabs, with the film still strained.", "shortest_distance_across_A": "The shortest distance between an atom of the substrate and one of the film.", "contact_potential_eV": "The film's work function less the substrate's, on the bare faces that join."}, "search": ["the learned potential PET-MAD, with D3's dispersion, relaxed 48 placings of 6 pairs of endings, and has a work of separation of 5.31 J/m² for this one", "NbP ends, before relaxing and in one cell of its face, in P, P at 0.8 Å, Nb at 1.3 Å, Nb at 2.1 Å", "Ti₂N ends, before relaxing and in one cell of its face, in Ti, Ti at 0.7 Å, Ti₂N₂ at 2.1 Å"], "other_endings": ["in the same DFT with NbP ending in P, Nb at 0.5 Å, Nb at 1.3 Å, P at 2.4 Å, which ranks 0.95 J/m² behind: contact potential −0.93 eV and work of separation 3.58 J/m², with a bare work function of 4.51 eV for NbP and Ti–P nearest across (its joined cell's furthest atom, of P, moved 0.93 Å)", "in the same DFT with Ti₂N ending in Ti, Ti₂N₂ at 1.4 Å, Ti at 2.8 Å, which ranks 1.11 J/m² behind: contact potential −1.58 eV and work of separation 3.77 J/m², with a bare work function of 3.68 eV for Ti₂N and Ti–P nearest across (its joined cell's furthest atom, of P, moved 0.46 Å; less sure, for a rearranged bare slab)"], "bonding": "shortest distance across 2.37 Å (Ti–P, the film's atom first); contacts within 1.17 times their covalent radii and 0.7 Å of both atoms' shortest: Ti–P 37.9 per nm² at 2.37–2.97 Å, Ti–Nb 5.1 per nm² at 2.63–3.06 Å", "structure": {"cell_A": [[-6.669, 0.0, 0.0], [0.0, -11.876, 0.0], [0.0, 0.0, 38.4]], "symbols": "Nb Nb P P Nb Nb P P Nb Nb P P Nb Nb P P Nb Nb P P Nb Nb P P Nb Nb P P Nb Nb P P Nb Nb P P Nb Nb P P Nb Nb P P Nb Nb P P Nb Nb P P Nb Nb P P Nb Nb P P Nb Nb P P Ti Ti N N Ti Ti Ti Ti N N Ti Ti Ti Ti N N Ti Ti Ti Ti N N Ti Ti Ti Ti N N Ti Ti Ti Ti N N Ti Ti Ti Ti N N Ti Ti Ti Ti N N Ti Ti Ti Ti N N Ti Ti Ti Ti N N Ti Ti Ti Ti N N Ti Ti Ti Ti N N Ti Ti Ti Ti N N Ti Ti Ti Ti N N Ti Ti Ti Ti N N Ti Ti Ti Ti N N Ti Ti", "substrate_atoms": 64, "positions_from_the_learned_potential_A": [[-5.0, -0.15, 6.59], [-5.0, -3.67, 7.28], [-3.33, -1.76, 7.55], [-3.33, -4.9, 8.64], [-5.0, -1.31, 9.54], [-5.0, -4.49, 10.44], [-3.33, -2.64, 10.92], [-3.33, -5.91, 11.73], [-5.0, -2.27, 12.79], [-5.0, -5.45, 13.57], [-3.33, -3.6, 14.19], [-5.04, -0.9, 14.88], [-5.02, -3.14, 16.09], [-3.34, -0.52, 16.62], [-3.33, -4.65, 17.17], [-5.03, -1.66, 18.32], [-1.67, -0.15, 6.59], [-1.66, -3.67, 7.28], [-6.67, -1.76, 7.55], [-6.67, -4.9, 8.64], [-1.67, -1.31, 9.54], [-1.67, -4.49, 10.44], [-0.0, -2.64, 10.92], [-6.67, -5.91, 11.73], [-1.67, -2.27, 12.79], [-1.66, -5.45, 13.58], [-6.67, -3.62, 14.18], [-1.63, -0.89, 14.88], [-1.64, -3.13, 16.09], [-6.66, -0.42, 16.74], [-6.66, -4.63, 17.41], [-1.61, -1.66, 18.31], [-3.33, -6.09, 6.59], [-3.33, -9.6, 7.28], [-1.67, -7.69, 7.55], [-1.67, -10.84, 8.64], [-3.33, -7.25, 9.54], [-3.33, -10.43, 10.44], [-1.67, -8.58, 10.92], [-1.67, -11.85, 11.73], [-3.33, -8.21, 12.79], [-3.33, -11.39, 13.62], [-1.67, -9.55, 14.23], [-3.33, -6.85, 14.85], [-3.34, -9.05, 16.07], [-1.61, -6.31, 16.54], [-1.73, -10.52, 17.49], [-5.03, -7.83, 18.38], [-0.0, -6.09, 6.59], [-6.67, -9.6, 7.28], [-5.0, -7.69, 7.55], [-5.0, -10.84, 8.64], [-6.67, -7.25, 9.54], [-6.67, -10.43, 10.44], [-5.0, -8.58, 10.92], [-5.0, -11.85, 11.73], [-0.0, -8.21, 12.79], [-0.0, -11.37, 13.61], [-5.01, -9.55, 14.23], [-6.67, -6.88, 14.83], [-0.0, -9.07, 16.13], [-5.05, -6.31, 16.54], [-4.97, -10.52, 17.52], [-1.6, -7.82, 18.38], [-5.28, -1.77, 31.56], [-1.36, -1.77, 31.56], [-6.65, -0.29, 31.81], [-3.32, -1.77, 31.53], [-3.32, -0.28, 30.19], [-6.66, -0.28, 29.6], [-1.96, -1.77, 28.1], [-4.68, -1.77, 28.1], [-3.32, -0.28, 28.12], [-6.66, -1.77, 28.12], [-6.66, -0.28, 26.68], [-3.32, -0.28, 26.06], [-5.3, -1.77, 24.59], [-1.34, -1.76, 24.59], [-6.66, -0.28, 24.59], [-3.32, -1.77, 24.59], [-3.32, -0.29, 23.2], [-6.65, -0.3, 22.53], [-1.95, -1.76, 21.08], [-4.69, -1.76, 21.08], [-3.32, -0.28, 21.2], [-6.66, -1.78, 21.05], [-6.66, -0.29, 19.65], [-3.31, -0.12, 19.21], [-5.28, -4.74, 31.56], [-1.36, -4.74, 31.56], [-6.65, -3.25, 31.81], [-3.32, -4.74, 31.53], [-3.32, -3.25, 30.19], [-6.66, -3.25, 29.6], [-1.96, -4.74, 28.1], [-4.68, -4.74, 28.1], [-3.32, -3.25, 28.12], [-6.66, -4.74, 28.12], [-6.66, -3.25, 26.68], [-3.32, -3.25, 26.06], [-5.3, -4.74, 24.59], [-1.34, -4.73, 24.59], [-6.66, -3.25, 24.59], [-3.32, -4.74, 24.59], [-3.32, -3.25, 23.15], [-6.65, -3.26, 22.5], [-1.96, -4.73, 21.09], [-4.68, -4.73, 21.08], [-3.32, -3.25, 21.09], [-6.66, -4.74, 20.95], [-6.65, -3.24, 19.48], [-3.32, -3.2, 19.03], [-5.28, -7.71, 31.56], [-1.36, -7.71, 31.56], [-6.65, -6.22, 31.81], [-3.32, -7.71, 31.53], [-3.32, -6.22, 30.19], [-6.66, -6.22, 29.6], [-1.96, -7.71, 28.1], [-4.68, -7.71, 28.1], [-3.32, -6.22, 28.12], [-6.66, -7.71, 28.12], [-6.66, -6.22, 26.68], [-3.32, -6.22, 26.06], [-5.3, -7.71, 24.59], [-1.34, -7.7, 24.59], [-6.66, -6.22, 24.59], [-3.32, -7.7, 24.59], [-3.32, -6.22, 23.15], [-6.65, -6.22, 22.49], [-1.94, -7.71, 21.03], [-4.69, -7.71, 21.03], [-3.32, -6.22, 21.09], [-6.65, -7.72, 21.03], [-6.65, -6.21, 19.43], [-3.32, -6.22, 19.03], [-5.28, -10.68, 31.56], [-1.36, -10.68, 31.56], [-6.65, -9.19, 31.81], [-3.32, -10.68, 31.53], [-3.32, -9.19, 30.19], [-6.66, -9.19, 29.6], [-1.96, -10.68, 28.1], [-4.68, -10.68, 28.1], [-3.32, -9.19, 28.12], [-6.66, -10.68, 28.12], [-6.66, -9.19, 26.68], [-3.32, -9.19, 26.06], [-5.3, -10.68, 24.59], [-1.34, -10.67, 24.59], [-6.66, -9.19, 24.59], [-3.32, -10.67, 24.59], [-3.32, -9.18, 23.18], [-6.65, -9.17, 22.51], [-1.95, -10.67, 21.24], [-4.68, -10.67, 21.23], [-3.32, -9.18, 21.15], [-6.65, -10.67, 21.04], [-6.65, -9.27, 19.48], [-3.32, -9.34, 19.12]], "relaxed_positions_A": [[-5.0, -0.15, 6.59], [-5.0, -3.67, 7.28], [-3.33, -1.76, 7.55], [-3.33, -4.9, 8.64], [-5.0, -1.31, 9.54], [-5.0, -4.49, 10.44], [-3.33, -2.64, 10.92], [-3.33, -5.91, 11.73], [-5.0, -2.27, 12.79], [-5.0, -5.44, 13.58], [-3.33, -3.61, 14.18], [-5.04, -0.9, 14.92], [-5.02, -3.17, 16.09], [-3.34, -0.44, 16.7], [-3.33, -4.68, 17.18], [-5.03, -1.72, 18.35], [-1.67, -0.15, 6.59], [-1.66, -3.67, 7.28], [-6.67, -1.76, 7.55], [-6.67, -4.9, 8.64], [-1.67, -1.31, 9.54], [-1.67, -4.49, 10.44], [-0.0, -2.64, 10.92], [-6.67, -5.91, 11.73], [-1.67, -2.27, 12.79], [-1.67, -5.44, 13.58], [-6.67, -3.63, 14.18], [-1.63, -0.9, 14.92], [-1.64, -3.17, 16.09], [-6.67, -0.42, 16.82], [-6.66, -4.65, 17.46], [-1.62, -1.73, 18.35], [-3.33, -6.09, 6.59], [-3.33, -9.6, 7.28], [-1.67, -7.69, 7.55], [-1.67, -10.84, 8.64], [-3.33, -7.25, 9.54], [-3.33, -10.43, 10.44], [-1.67, -8.58, 10.92], [-1.67, -11.85, 11.73], [-3.33, -8.21, 12.79], [-3.33, -11.4, 13.62], [-1.66, -9.57, 14.18], [-3.33, -6.85, 14.88], [-3.34, -9.1, 16.01], [-1.62, -6.35, 16.6], [-1.7, -10.48, 17.47], [-5.05, -7.83, 18.5], [-0.0, -6.09, 6.59], [-6.67, -9.6, 7.28], [-5.0, -7.69, 7.55], [-5.0, -10.84, 8.64], [-6.67, -7.25, 9.54], [-6.67, -10.43, 10.44], [-5.0, -8.58, 10.92], [-5.0, -11.85, 11.73], [0.0, -8.21, 12.79], [-0.0, -11.39, 13.61], [-5.01, -9.57, 14.18], [-6.67, -6.87, 14.87], [-0.0, -9.1, 16.06], [-5.05, -6.35, 16.6], [-4.98, -10.47, 17.47], [-1.6, -7.84, 18.5], [-5.29, -1.84, 31.68], [-1.36, -1.84, 31.69], [-6.66, -0.36, 31.93], [-3.32, -1.85, 31.65], [-3.32, -0.36, 30.31], [-6.66, -0.36, 29.72], [-1.97, -1.84, 28.23], [-4.68, -1.84, 28.22], [-3.32, -0.36, 28.24], [-6.66, -1.84, 28.25], [-6.66, -0.36, 26.8], [-3.32, -0.36, 26.18], [-5.31, -1.84, 24.71], [-1.34, -1.84, 24.71], [-6.66, -0.36, 24.71], [-3.33, -1.84, 24.71], [-3.32, -0.36, 23.31], [-6.66, -0.38, 22.64], [-1.96, -1.85, 21.19], [-4.68, -1.85, 21.18], [-3.32, -0.36, 21.31], [-6.66, -1.86, 21.16], [-6.66, -0.39, 19.76], [-3.31, -0.23, 19.32], [-5.29, -4.81, 31.68], [-1.36, -4.81, 31.69], [-6.66, -3.33, 31.93], [-3.32, -4.81, 31.65], [-3.32, -3.33, 30.31], [-6.66, -3.33, 29.72], [-1.97, -4.81, 28.23], [-4.68, -4.81, 28.22], [-3.32, -3.33, 28.24], [-6.66, -4.81, 28.25], [-6.66, -3.33, 26.8], [-3.32, -3.33, 26.18], [-5.31, -4.81, 24.71], [-1.34, -4.81, 24.71], [-6.66, -3.33, 24.71], [-3.33, -4.81, 24.71], [-3.32, -3.33, 23.28], [-6.66, -3.32, 22.6], [-1.98, -4.8, 21.22], [-4.67, -4.8, 21.22], [-3.32, -3.31, 21.21], [-6.66, -4.82, 21.09], [-6.66, -3.36, 19.6], [-3.33, -3.31, 19.12], [-5.29, -7.78, 31.68], [-1.36, -7.78, 31.69], [-6.66, -6.3, 31.93], [-3.32, -7.78, 31.65], [-3.32, -6.3, 30.31], [-6.66, -6.3, 29.72], [-1.97, -7.78, 28.23], [-4.68, -7.78, 28.22], [-3.32, -6.3, 28.24], [-6.66, -7.78, 28.25], [-6.66, -6.3, 26.8], [-3.32, -6.3, 26.18], [-5.31, -7.78, 24.71], [-1.34, -7.77, 24.71], [-6.66, -6.29, 24.71], [-3.33, -7.78, 24.71], [-3.32, -6.3, 23.26], [-6.66, -6.3, 22.59], [-1.96, -7.79, 21.12], [-4.69, -7.79, 21.12], [-3.32, -6.3, 21.2], [-6.66, -7.79, 21.14], [-6.66, -6.27, 19.55], [-3.33, -6.2, 19.13], [-5.29, -10.75, 31.68], [-1.36, -10.75, 31.69], [-6.66, -9.27, 31.93], [-3.32, -10.75, 31.65], [-3.32, -9.27, 30.31], [-6.66, -9.27, 29.72], [-1.97, -10.75, 28.23], [-4.68, -10.75, 28.22], [-3.32, -9.26, 28.24], [-6.66, -10.75, 28.25], [-6.66, -9.27, 26.8], [-3.32, -9.27, 26.18], [-5.31, -10.75, 24.71], [-1.34, -10.74, 24.71], [-6.66, -9.26, 24.71], [-3.33, -10.75, 24.71], [-3.32, -9.24, 23.27], [-6.66, -9.24, 22.6], [-1.96, -10.74, 21.31], [-4.68, -10.74, 21.31], [-3.32, -9.25, 21.2], [-6.66, -10.75, 21.13], [-6.66, -9.38, 19.51], [-3.33, -9.45, 19.13]], "largest_force_eV_per_A": 0.023}, "notes_on_the_results": {"warnings": ["The joined cell has rearranged, moving an atom of P in NbP by 1.8 Å, and another search could end elsewhere.", "Alone, the slab of NbP has rearranged, moving an atom of P by 1.8 Å. Its bare levels are that slab's, and the work is measured against it."]}, "run_times": ["structure search with the learned potential PET-MAD and D3 (160 atoms): 317 s on 16 vCPUs (AMD EPYC).", "r²SCAN+rVV10 relaxation of a slab in our DFT code, 7 runs (64 to 160 atoms): 82 to 1,063 s each on 16 vCPUs (AMD EPYC, Intel Xeon).", "r²SCAN+rVV10 single point of a slab in our DFT code, 3 runs (160 atoms): 219 to 390 s each on 60 vCPUs (AMD EPYC, Intel Xeon).", "r²SCAN+rVV10 single point of a slab in our DFT code, 4 runs (64 to 96 atoms): 61 to 167 s each on 16 vCPUs (AMD EPYC, Intel Xeon)."]}